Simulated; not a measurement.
{"title": "H• breaking the Ge–Si dimer bond of (*Ge)(*Si)(*SiCl)GeCl, from the Ge side, on Si₀.₅Ge₀.₅(100)-(2×1), with one Cl on each dimer atom, at site 5", "sort": "a radical's attack on a dimer bond", "process": "chemical etching, by neutral molecules or atoms in a vacuum, with no ions, light or solvent", "equation": "(*Ge)(*Si)(*SiCl)GeCl + H(g) → (*Ge)(*Si)GeHCl + *SiCl•", "notation": "A star marks an atom that is bound to the rest of the solid, a dot a dangling bond, and (g) one molecule or atom in the gas.", "surface": "Si₀.₅Ge₀.₅(100)-(2×1), with one Cl on each dimer atom.", "molecules": ["H, hydrogen atom"], "series": [{"series": "A radical breaks one of a surface atom's bonds (the surface: Si₀.₅Ge₀.₅(100)-(2×1), with one Cl on each dimer atom; the site: 5; the bond: to *SiCl (a dimer bond); the atom's end groups: Cl; the atom's bonds to the solid: 3; the atom that the radical attacks: the reacting one)", "what_changes": "the etchant", "here": "H"}, {"series": "A radical breaks one of a surface atom's bonds (the etchant: H; the surface: Si₀.₅Ge₀.₅(100)-(2×1), with one Cl on each dimer atom; the site: 5; the atom's end groups: Cl; the atom's bonds to the solid: 3; the atom that the radical attacks: the reacting one; the kind of bond: one to the solid)", "what_changes": "the bond", "here": "to *SiCl (a dimer bond)"}, {"series": "A radical breaks one of a surface atom's bonds (the etchant: H; the atom's end groups: Cl; the atom's bonds to the solid: 3; the atom that the radical attacks: the reacting one; the kind of bond: one to the solid)", "what_changes": "the surface and its site, and where an atom has unlike bonds the one that breaks", "here": "Si₀.₅Ge₀.₅(100)-(2×1), with one Cl on each dimer atom; site 5; (*Ge)(*Si)(*SiCl)GeCl; bond to *SiCl (a dimer bond)"}, {"series": "A radical breaks one of a surface atom's bonds (the etchant: H; the surface: Si₀.₅Ge₀.₅(100)-(2×1), with one Cl on each dimer atom; the site: 5; the atom's end groups at first: Cl; the atom that the radical attacks: the reacting one; the kind of bond: one to the solid; the earlier steps' gas: Cl₂)", "what_changes": "the number of earlier steps on that atom, and where an atom has unlike bonds the one that breaks", "here": "0, (*Ge)(*Si)(*SiCl)GeCl, bond to *SiCl (a dimer bond)"}, {"series": "A radical breaks one of a surface atom's bonds (the etchant: H; the surface: Si₀.₅Ge₀.₅(100)-(2×1), with one X on each dimer atom; the site: atom 54, (*Ge)(*Si)(*SiX)GeX; the bond: to *SiX (a dimer bond); the atom's end groups: X; the atom's bonds to the solid: 3; the atom that the radical attacks: the reacting one)", "what_changes": "the halogen X", "here": "Cl"}], "method": {"slab": "The slab was cut from the bulk crystal, with 7 atomic layers and an H-capped back. The lowest 2 layers and their H are held. For this record DFT relaxed all but the 32 held atoms of the slab's 80 (Ge₂₈Si₂₈H₁₆Cl₈), in a periodic cell of 11.07 by 11.07 Å at 90° (1.22 nm²) that is 27.5 Å high. The cell's sides and the held atoms' places were set beforehand, with our DFT code, another plane-wave PAW code.", "dft": "Plane-wave PAW DFT in VASP 6.6.1, with a cutoff of 500 eV, a 2×2 mesh of k-points shifted from Γ by 0.5 and 0.5 of a step, Gaussian smearing of 0.01 eV and a dipole correction. Each gas is one molecule in a box, at the same cutoff. The PAW datasets are VASP's Cl_h, Ge_GW, Ge_d, H_GW and Si, whose projectors are applied in real space on slabs. Of an element's two, the one with the d shell as valence is for its atoms in the bonds that the search named, those that leave, those bound to N, O or F before the step, and a gas's. Structures were converged on r²SCAN+rVV10's own forces, to 0.03 eV/Å unless a doubt says otherwise, by our optimiser, in which a learned potential only chooses the next point. Each energy is then a single point from a fresh start, with its total moment held at a whole number. Where a closed shell on a slab had orbitals that polarise easily, or a narrow gap, a start with opposed moments was tried too, and a triplet if that won, if the gap was narrow or, in r²SCAN+rVV10, if one atom had filled and empty levels close together. A molecule with a small gap was tried at other total moments. Other methods began from r²SCAN+rVV10's moments, and on a slab kept an open shell's total. The lowest state is given, and that search can miss a lower one. The values in HSE06-D3(BJ), rev-vdW-DF2 and RPBE are such single points on r²SCAN+rVV10's structures, and not those methods' own minima or saddles. RPBE has no dispersion term, so can put a state that dispersion binds, as it does a large adsorbed molecule, far too high. Short launches in RPBE start each run, seed its spins, and print the charges of r²SCAN+rVV10's orbitals, which they then hold still. Their energies and forces, of which VASP can warn, aren't used. HSE06's exact exchange is on VASP's coarser grid (PRECFOCK = Fast), which by an estimate puts about 1% of such cases off by 0.02 to 0.05 eV, or over 10% of a small value.", "search": "Paths were searched with the potential PET-MAD (PET-MAD-S 1.6, learned from r²SCAN without spin), with D3(BJ) added. From 1 choice of reacting atoms it relaxed 80 poses with the bonds half made, tried to climb from 11 of them to saddles, and drove the bonds from 26 other starts, and found 2 paths, repeats included. The lowest paths, if any, were then tried in DFT. A lower path, or another reaction altogether, may exist. Any barrier between the gas and the path's start wasn't searched for in DFT. Beside those counts, a second search from 28 new starts, with another learned potential, offered DFT no further path. Paths that begin after some other reaction were refused. That was so for 8 of the first search's tries, so another reaction may come first. The lowest product was also sought by a second search, from new starts. Products with no other broken bond were also sought from every side of the bond. The searches for paths gave DFT none of this step. In a further try DFT led the etchant to the bond along 5 open lines, which PET-MAD had helped to choose. On a line, one of the etchant's atoms was held near points 0.2 Å apart while the rest relaxed roughly, and was then let go. Saddles were sought freely from the humps of any line that ended as asked. Of 5 starts, 2 gave the step's new bonds with no other change, and 3 took the etchant to another atom or bond. On 1 line of the former, the saddle that was found led elsewhere. The path that is given came from that try.", "clusters": "A value “on a cluster” is the slab's in HSE06-D3(BJ), plus the named method's less HSE06-D3(BJ)'s on H13Cl2Ge3Si6, which is cut from each structure around the reacting atoms, with H on its 12 cut bonds. A gas is its own cluster. Those runs are PySCF's, all-electron and scalar-relativistic (X2C), with density fitting and no counterpoise correction. The functionals are in x2c-TZVPPall with added diffuse functions, and the VV10 and rVV10 terms are evaluated on densities that were converged without them. Whatever the cluster leaves out, such as most of a molecule's binding by dispersion, stays the hybrid's. As a test of the cut, the change from r²SCAN+rVV10 to HSE06-D3(BJ) in the reaction energy differs by 0.02 eV between cluster and slab, or 2% of that value. In six steps of deposition, ωB97M-V's values on a cluster lay a mean 0.07 eV (6%) from its values on the whole slab in our DFT code, mostly binding more, and 0.19 eV (25%) for one adsorption.", "zero_point_terms": "They are harmonic, from the vibrations of 9 atoms at and around the reacting bonds, with all the others held. DFT's are from central differences of 0.03 Å, which soften the turning of an X–H, so that a free H₂'s or HF's reads up to about 200i cm⁻¹. "}, "known_errors": ["For five abstractions of H from silanes and germane by H or Br atoms in the gas, whose measured activation energies are 0.03 to 0.22 eV, r²SCAN+rVV10 and HSE06-D3(BJ) gave no barrier, and CCSD(T) on r²SCAN+rVV10's paths was 67% too low, so all missed our mark. The highest step of one atom's removal didn't predict the measured activation energies of eight whole etches of Si and SiO₂, and missed our mark. Three of those, all by halogens or their atoms, had a stage for which no path to a stable product was found, and the other five were off by 0.8 eV on average (about 80%). These checks, and any counts of repeated searches, are from calculations in our DFT code, another code. The quickest 26 of 28 steps that were searched afresh in both codes had the same sort of outcome, though in one a search found only a part of the path. Their r²SCAN+rVV10 barriers and other energies differed by a mean 0.018 eV (under 2%), and by at most 0.05 eV but for two reaction energies (0.13 and 0.28 eV), whose searches probably found different products. The other 2 weren't compared.", "In a random 44 steps with a whole barrier, a harder search from another seed moved that by a mean 0.04 eV (3%), and lowered no highest saddle by over 0.05 eV, but in two it found only a barrier 0.3 or 0.5 eV (5 or 48%) higher. Of eight with a partial or stray path, it lowered one by 1.05 eV (75% of those barriers' mean). Of 11 with no barrier, it gave a saddle in one. ", "Energies are electronic ones, extrapolated to no smearing, with no zero-point, thermal or entropy terms and no spin–orbit coupling. They hold for this slab and coverage, and the slab's size wasn't varied for this case."], "doubts": ["Semilocal DFT spreads an unpaired electron too widely, which usually lowers a radical's barriers, and can remove them.", "The alloy is one random arrangement, with each layer half Ge and every dimer Si–Ge, whereas Ge gathers at a real face."], "reacting_bonds": {"mechanism_searched": "The radical binds to the reacting Ge atom, and the bond parts. An attack on the bond's other atom is another step.", "site_and_mechanism": "directly", "bonds_to_form": ["Ge54–H81"], "bonds_to_break": ["Ge54–Si55"]}, "outcome": "No barrier was found along this path. DFT followed it to the reacted state. It starts 0.07 eV below the reactants apart, with the gas's nearest atom 3.0 Å from one of the surface's. The etchant was led in along one line, and was let go 2.0 Å from the atom at which it was aimed. From any point to a later one the energy rose by no more than 0.01 eV. A free etchant may well be drawn to another atom first.", "values": [{"quantity": "barrier from the path's start to its end", "definition": "No saddle was found, in r²SCAN+rVV10. The other methods didn't test that.", "eV": {"r²SCAN+rVV10": 0.0}}, {"quantity": "reaction energy", "definition": "The energy of the path's end less that of the reactants apart. It's negative where the step releases energy. The product is the minimum in which this path ends, and may not be the lowest.", "eV": {"r²SCAN+rVV10": -1.24, "HSE06-D3(BJ)": -1.18, "rev-vdW-DF2": -1.31, "RPBE": -0.92, "ωB97M-V on a cluster": -1.23}, "agreement": "The slab's 3 methods with dispersion agree on the sign, and span 0.13 eV, or 10% of r²SCAN+rVV10's value. RPBE, without dispersion, has the same sign as r²SCAN+rVV10.", "zero_point_term_to_add_eV": {"r²SCAN+rVV10": 0.19}}], "notes": ["A separate search over sites and conformers found no product of this equation alone that lies more than 0.05 eV below this path's."], "states": {"about": "All of these are r²SCAN+rVV10's, unless a key names another method. An atom's number is its place in the cell, and a bonded neighbour is any atom within about 1.3 times the sum of the covalent radii, which at a saddle can be a mere contact. Energies count from the surface before the step, with any arriving gas far away. Stiff vibrations are the harmonic ones above 1300 cm⁻¹, of the atoms around the reacting bonds alone. An atom's moment is that within its Voronoi cell. A slab's gap and edges are those of the whole thin slab at its k-points, surface states and underside included, so they aren't the material's own. Those points omit Γ, so they can overstate even the slab's gap, and serve only to compare states. The dipole is the whole cell's, and is positive where its positive end is on top. Bader's charges are left out where their basins were doubtful, and on a slab with covalent bonds between like atoms, where their signs can mislead. Hirshfeld's are on another scale, and are usually several times smaller. ", "in_order": [{"state": "the surface before the step", "is": "a minimum", "lengths_Å": {"Ge54–Si55": 2.47}, "bonded_neighbours_Å": {"Ge54": "Cl78 2.16, Si43 2.41, Si55 2.47, Ge46 2.44", "Si55": "Cl79 2.05, Si47 2.34, Si48 2.36, Ge54 2.47"}, "hirshfeld_charges_e": {"Ge54": 0.1, "Si55": 0.1}, "gap_eV": {"r²SCAN+rVV10": 1.48, "HSE06-D3(BJ)": 1.89}, "band_edges_from_the_vacuum_eV": {"r²SCAN+rVV10": {"highest_filled": -6.3, "lowest_empty": -4.82}, "HSE06-D3(BJ)": {"highest_filled": -6.56, "lowest_empty": -4.67}}, "dipole_e_Å": -0.9}, {"state": "the arriving gas", "is": "an atom of H", "bonded_neighbours_Å": {"H81": "none"}, "hirshfeld_charges_e": {"H81": 0.0}, "moments_muB": {"molecule": 1.0, "H81": 1.0}}, {"state": "the path's start", "is": "no minimum, but the outer end of the line along which the etchant was led", "energy_eV": -0.07, "lengths_Å": {"Ge54–H81": 4.58, "Ge54–Si55": 2.47}}, {"state": "the path's end", "is": "a minimum", "energy_eV": -1.24, "lengths_Å": {"Ge54–H81": 1.53, "Ge54–Si55": 3.83}, "stiff_vibrations_per_cm": [2107], "bonded_neighbours_Å": {"Ge54": "H81 1.53, Cl78 2.19, Si43 2.39, Ge46 2.43", "Si55": "Cl79 2.04, Si47 2.31, Si48 2.32", "H81": "Ge54 1.53"}, "hirshfeld_charges_e": {"Ge54": 0.15, "Si55": 0.11, "H81": -0.06}, "moments_muB": {"cell": 1.0, "Si55": 0.56}, "gap_eV": {"r²SCAN+rVV10": 0.99, "HSE06-D3(BJ)": 1.37}, "dipole_e_Å": -0.84}]}, "structures": {"about": "Positions in Å of the reacting groups and the atoms that hold them, with the vacuum along +z. The minima and saddles are r²SCAN+rVV10's. The slab is periodic in its plane, so two bonded atoms may be printed a cell apart.", "the path's start": "Si43 4.10 9.77 13.85; Ge46 1.29 6.96 13.92; Si47 -1.29 9.63 13.89; Si48 1.43 12.36 13.82; Ge54 2.25 8.88 15.09; Si55 0.48 10.61 15.08; Cl78 2.75 8.40 17.14; Cl79 -0.02 11.13 16.99; H81 2.83 5.65 18.29", "the path's end": "Si43 4.13 9.75 13.84; Ge46 1.31 6.94 13.92; Si47 -1.32 9.64 13.90; Si48 1.42 12.39 13.82; Ge54 2.95 8.19 15.21; Si55 0.22 10.87 15.11; Cl78 2.05 9.14 16.96; Cl79 -0.58 11.71 16.79; H81 3.95 7.21 15.83"}, "run_times": ["search for the step's paths with the learned potential PET-MAD and D3(BJ), 2 runs (81 atoms): 1,540 to 2,783 s each on 16 vCPUs (AMD EPYC).", "starts for a second search with the learned potential PET-MAD and D3(BJ), 2 runs (81 atoms): 150 to 158 s each on 8 vCPUs (AMD EPYC).", "searches for saddles and their ends with a learned potential, and not DFT, 2 runs (81 atoms): 16 to 53 s each on one shared H100.", "search for the lowest product with the learned potential PET-MAD and D3(BJ) (81 atoms): 176 s on 16 vCPUs (AMD EPYC).", "single points on a second search's paths with the learned potential PET-MAD and D3(BJ) (81 atoms): 23 s on 4 vCPUs (Intel Xeon).", "search for open lines to the bond with the learned potential PET-MAD and D3(BJ) (81 atoms): 269 s on 16 vCPUs (AMD EPYC).", "first guesses at the step's saddles with the learned potential PET-MAD and D3(BJ) (81 atoms): 176 s on 16 vCPUs (AMD EPYC).", "relaxations with a learned potential, and not DFT (81 atoms): 13 s on one shared H100.", "checks of the proposed structures with the learned potential PET-MAD and D3(BJ) (81 atoms): 21 s on 8 vCPUs (AMD EPYC).", "search for an intact product with the learned potential PET-MAD and D3(BJ) (81 atoms): 289 s on 16 vCPUs (AMD EPYC).", "single points of a molecule or a capped cluster in HSE06-D3(BJ), ωB97M-V, r²SCAN+rVV10, in a triple-zeta basis, in PySCF, 2 runs (23 to 24 atoms): 306 to 652 s each on 16 vCPUs (AMD EPYC, Intel Xeon).", "single points of a molecule or a capped cluster in HSE06-D3(BJ), ωB97M-V, r²SCAN+rVV10, in a triple-zeta basis, in PySCF (1 atoms): 7 s on 8 vCPUs (Intel Xeon)."]}